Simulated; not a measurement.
{"material": "amorphous Ge₃₄Te₄₀Se₂₆", "nominal_atomic_percent": {"Ge": 34.0, "Se": 26.0, "Te": 40.0}, "how_its_cells_were_made": "A learned potential (a NEP) cooled 6 melts of about 100 atoms (starting temperature 1200 K) at 0.7 K/ps, under 0.3 GPa, and another, PET-MAD, annealed them. VASP, in r²SCAN+rVV10 without spin, then relaxed each glass's atoms and volume at 0 K. The melts were cooled under a load, which was chosen to bring six trial glasses near their measured densities. So fast a quench leaves more disorder than a real glass has, and the composition may really crystallise or unmix.", "cell": "Number 2 of 6. One cell's values scatter about the glass's.", "atoms_in_the_cell": {"Ge": 34, "Se": 26, "Te": 40}, "structure": {"method": "A learned potential's quench, last relaxed in r²SCAN+rVV10 by our DFT code.", "cubic_cell_side_angstrom": 14.801, "positions_angstrom": {"Ge": [[0.26, 11.02, 6.38], [8.58, 5.5, 9.73], [10.93, 2.07, 14.2], [6.99, 6.35, 3.24], [5.34, 2.78, 4.44], [14.08, 7.02, 10.99], [10.02, 11.52, 9.35], [7.67, 2.2, 8.06], [10.54, 13.25, 0.19], [1.13, 14.1, 8.37], [3.03, 13.99, 13.82], [3.26, 1.53, 10.34], [8.28, 8.05, 9.52], [0.71, 10.87, 10.17], [8.43, 10.24, 2.33], [6.35, 5.37, 6.21], [14.24, 1.13, 5.28], [14.47, 5.15, 4.55], [4.34, 0.8, 1.34], [1.49, 7.34, 7.43], [11.8, 9.2, 1.82], [13.43, 4.29, 1.05], [10.09, 14.57, 6.23], [4.89, 4.62, 1.04], [10.91, 13.65, 12.05], [0.63, 12.43, 1.22], [7.25, 12.3, 7.49], [3.02, 8.04, 11.62], [6.19, 8.69, 6.53], [1.87, 6.69, 0.11], [8.02, 0.15, 4.92], [0.45, 8.64, 3.3], [13.68, 4.67, 8.02], [14.72, 13.58, 4.15]], "Se": [[12.86, 3.98, 5.87], [3.15, 0.57, 8.13], [13.94, 10.5, 8.35], [1.67, 6.34, 10.78], [6.13, 6.6, 0.85], [1.28, 12.38, 13.72], [1.68, 5.41, 5.82], [4.95, 3.38, 6.7], [13.77, 13.94, 1.91], [0.71, 13.25, 10.56], [9.16, 12.46, 13.16], [2.05, 12.48, 6.85], [5.4, 10.88, 7.09], [3.04, 4.7, 14.32], [13.29, 2.41, 14.38], [2.24, 1.06, 0.23], [11.87, 12.83, 10.05], [1.57, 9.2, 5.46], [4.32, 4.67, 3.38], [9.89, 0.88, 8.26], [12.56, 13.47, 13.75], [9.89, 0.6, 0.98], [13.39, 11.6, 4.86], [0.26, 3.73, 2.7], [6.84, 11.48, 3.63], [2.5, 8.73, 13.83]], "Te": [[10.61, 9.15, 10.15], [8.9, 7.79, 14.15], [11.31, 9.04, 13.97], [2.53, 7.34, 2.52], [0.88, 2.37, 10.83], [13.64, 0.24, 7.72], [4.49, 14.56, 11.77], [1.28, 3.69, 8.21], [4.98, 13.19, 0.55], [6.53, 9.37, 10.98], [3.19, 10.09, 9.97], [2.23, 12.49, 3.21], [14.13, 6.38, 14.42], [7.29, 3.33, 10.81], [11.1, 4.56, 2.23], [9.78, 11.87, 6.6], [9.69, 4.32, 14.72], [7.99, 2.66, 4.27], [11.72, 0.62, 4.42], [12.24, 3.4, 9.76], [14.02, 9.61, 11.87], [8.85, 4.62, 7.3], [9.38, 8.02, 3.2], [6.18, 2.43, 0.51], [10.69, 11.68, 2.34], [5.11, 6.89, 8.04], [5.56, 8.53, 4.06], [7.58, 13.77, 2.66], [7.3, 9.94, 0.01], [3.85, 0.73, 3.9], [13.59, 7.27, 8.12], [5.42, 7.05, 11.96], [14.45, 9.96, 1.11], [7.68, 12.43, 10.08], [13.11, 7.29, 3.89], [10.27, 1.38, 11.79], [4.56, 3.84, 10.41], [10.92, 5.5, 10.96], [8.73, 8.45, 6.96], [6.09, 14.42, 6.56]]}}, "density": {"method": "The volume that VASP's r²SCAN+rVV10 gave after the learned potential's quench.", "known_error": "It was about 4% under the measured density in 32 chalcogenide glasses and films.", "g_per_cm3": 4.93}, "thermal_conductivity": {"method": "Calculated by the harmonic theory of Allen and Feldman, in r²SCAN+rVV10 without spin, by our plane-wave PAW DFT code. That relaxed the cell's atoms again at its volume, to 0.003 eV/Å, and found its force constants by perturbation theory, at 300 eV and Γ. They were interpolated to 4×4×4 wavevectors, with the long-ranged forces of the Born charges. A mode's diffusivity sums its couplings to the others by the heat flux, and we gave that sum's delta function a Gaussian's standard deviation of 0.33 meV, which is four spacings of the lower half of the modes. The modes have Bose–Einstein statistics, and the structure is frozen at every temperature. Anharmonicity, the long free paths of sound waves, any electrons' heat and a film's interfaces are left out.", "known_error": "It usually reads low, and it failed its check on changes. For about 35 chalcogenide glasses and films at room temperature, it gave a median of about 0.75 of the measured value, and 0.6 to 1.15 for eight in ten. Most bulk selenides read about 0.7, as did Ge₂Sb₂Te₅, the best-measured film, while one laboratory's films and two Te-rich glasses mostly read high. It followed the changes among bulk Ge–Ga–Se glasses, but among like tellurides it did worse than assuming none. Other temperatures are unchecked, and many such glasses soften or crystallise below 600 K.", "cautions": ["Some of these results are doubtful; see the notes after them."], "at_300_k_w_per_m_k": 0.137, "along_x_y_and_z_at_300_k_w_per_m_k": [0.111, 0.163, 0.137], "by_temperature_w_per_m_k": {"100 K": 0.127, "150 K": 0.133, "200 K": 0.135, "250 K": 0.137, "300 K": 0.137, "400 K": 0.138, "500 K": 0.138, "600 K": 0.139}, "notes_on_the_results": {"cautions": ["In this cell, some interpolated modes away from Γ are imaginary, and are left out."]}}, "dielectric_response": {"method": "Perturbation theory in r²SCAN+rVV10 by our DFT code, on one shifted k-point, with the ions' part from the harmonic modes at Γ. One soft mode can dominate that part in a cell.", "known_error": "These weren't checked against measurements, and defect levels in a quenched cell's gap can inflate them. In 99 chalcogenide cells the electronic constant was a median 6% above that of a method in VASP, and the static one 9%. In this cell, the program warned that the k-points may be too few for this response.", "electronic_dielectric_constant": 12.3, "static_dielectric_constant": 19.2, "mean_born_charges_e": {"Ge": 2.26, "Se": -1.67, "Te": -0.84}}, "run_times": ["r²SCAN+rVV10 relaxation, perturbation theory with a field and Allen–Feldman sums in our DFT code (100 atoms): 1,239 s on 16 vCPUs (AMD EPYC)."]}